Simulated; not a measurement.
{"formula": "RhSF", "space_group": "P3m1", "property": "point defect", "of": {"defect": "interstitial S"}, "method": {"name": "HSE06 supercell at one k-point, with the atoms held where r²SCAN+rVV10 left them after a search in PBEsol, and corrected for its size", "program": "VASP 6.6.1, with our DFT code for the band gap and the permittivities, and pydefect 0.10.1 for the correction"}, "notes": ["Charges from 0 to −2 were calculated, in a supercell of 54 atoms whose images lie 9.8 Å apart. There, at one mean-value k-point, away from Γ, VASP relaxed twelve defect structures with PBEsol, and then, with r²SCAN+rVV10, the best at each charge that the defect held. A relaxation stops, often at its first step in the second functional, once it is predicted to gain under 4 meV more in the first or 8 meV in the second, and that gain is counted. One that runs out of steps may have up to 50 meV left. The size correction (after Kumagai and Oba) uses a static permittivity of 5.0 to 17.5 by axis.", "Only its likeliest places were calculated, so a lower one may have been missed. Only the nearest neighbours are listed, so longer bonds may be left out.", "The remaining notes are on the crystal's structure and ground state.", "In our tests on compounds of Rh, Ir, Pd, Pt or Au with oxygen or a halogen, the gap in r²SCAN+rVV10 was typically 30 to 50% narrower than HSE06's, which may itself be too wide."], "caution": "Some of these results are doubtful; see the notes after them.", "values": {"host_band_gap_eV": 2.05, "stable_charges": [0], "further_charges_may_be_stable": true, "transition_levels": []}, "structure": {"cell": {"a": 3.276, "c": 4.817}, "sites": [["Rh", "1a", 0, 0, 0], ["S", "1b", "1/3", "2/3", 0.2467], ["F", "1c", "2/3", "1/3", 0.7524]], "relaxed_in": "r²SCAN+rVV10", "starting_structure": "a guess, made by putting other elements into another crystal's structure, and relaxing or resizing it with learned potentials"}, "ground_state": {"method": "r²SCAN+rVV10", "program": "our DFT code", "energy_above_hull_meV_per_atom": 0, "magnetic_order": "none"}, "notes_on_the_results": {"notes": ["VASP then ran HSE06 on three of the defect's structures and on the perfect cell, with the atoms held. Those are the states that were stable in r²SCAN or might become so, and the hybrid hasn't tested any other charge. The valence-band top is the perfect cell's highest level, moved by r²SCAN's step from its k-point to the true top, and the gap of 2.0 eV is HSE06's by our DFT code.", "The defect is neutral at every Fermi level, with no level found in the gap. No positive state was found to be stable in the gap. No negative state was found to be stable in the gap (though the crossing (0/−1) lies only 0.19 eV inside the conduction band).", "Counting from the valence-band top, the study from r²SCAN+rVV10's energies, in the same gap, has (0/−1) at 1.94 eV.", "At a charge of 0, it has 1 F at 1.72 Å, and one F atom has moved 1.4 Å away from it.", "At a charge of 0, HSE06 leaves a force of 1.3 eV/Å, net of any in the perfect cell, on an atom, so that state might gain up to some tenths of an eV by relaxing.", "This method has missed carriers that trap themselves on low-spin Co in its oxides, so it may miss one on Rh here, and a level near a band edge may in truth be deeper. No run was made at a positive charge, since the search stops where PBEsol shows no level of the defect's own for more holes, so such a state isn't ruled out."], "on_the_method": {"known_error": "This sort of defect wasn't checked systematically, but donors' levels deeper than 0.1 eV were 0.3 eV from measured ones on average, and anion vacancies' 0.5 eV."}}, "run_times": {"this_property": ["Our DFT code, r²SCAN single point, 2 runs (3 atoms): 3 s (972 k-points) and 4 s (240 k-points) on 4 vCPUs.", "Our DFT code, r²SCAN single point with band energies, 3 runs (3 atoms, 240 k-points): from 3 s (bands at 17 k-points) to 6 s (bands at 193 k-points) on 4 vCPUs (AMD EPYC), summing to 13 s.", "Our DFT code, HSE06 single point with band energies (3 atoms, 384 k-points, bands at 3 k-points): 14 s on 16 vCPUs (Intel Xeon).", "Our DFT code, r²SCAN single point with band energies (3 atoms, 450 k-points, bands at 4 k-points): 7 s on 4 vCPUs (Intel Xeon).", "Our DFT code, r²SCAN DFPT Γ-point phonons, permittivity and Born charges with their ground state (3 atoms, 384 k-points, further k-points of its own for the field's response): 19 s on 4 vCPUs (Intel Xeon).", "pydefect, finite-size charge corrections, 8 runs: 2 to 3 s each on 4 vCPUs, summing to 18 s.", "Its runs, timed or not, include those on the perfect crystal, and the semilocal search for the defect's structures."]}}